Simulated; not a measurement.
{"formula": "Zn2TeSe", "space_group": "R3m", "property": "point defect", "of": {"defect": "interstitial Se"}, "method": {"name": "r²SCAN+rVV10 supercell at one k-point, searched from several starting structures in PBEsol, corrected for its size, and set against HSE06's band edges", "program": "VASP 6.6.1, with our DFT code for the band edges and the permittivity, and pydefect 0.10.1 for the correction", "known_error": "This sort of defect wasn't checked systematically, but donors' levels deeper than 0.1 eV were 0.4 eV from measured ones on average, and anion vacancies' 0.6 eV; formation energies were 0.5 eV off for Schottky and Frenkel pairs, nearly all in halides, and a like calculation of neutral oxygen vacancies was 0.8 eV off."}, "notes": ["Charges from +2 to −2 were calculated, in a supercell of 48 atoms whose images lie 11.0 Å apart. There, at one mean-value k-point, away from Γ, VASP relaxed 17 defect structures with PBEsol, and then, with r²SCAN+rVV10, the best at each charge that the defect held. A relaxation stops, often at its first step in the second functional, once it is predicted to gain under 4 meV more in the first or 8 meV in the second, and that gain is counted. One that runs out of steps may have up to 50 meV left. The size correction (after Kumagai and Oba) uses a static permittivity of 10.0 to 10.2 by axis.", "The remaining notes are on the crystal's structure and ground state.", "Without spin–orbit coupling, a narrow gap in r²SCAN+rVV10 of a compound of Sb, Te, Hg or Tl can be too wide as well as too narrow.", "With spin–orbit coupling a gap in r²SCAN+rVV10 is usually too narrow, so it needn't be nearer the real one than the gap without."], "caution": "Some of these results are doubtful; see the notes after them.", "values": {"host_band_gap_eV": 1.55, "stable_charges": [0], "transition_levels": [], "formation_energy_with_fermi_level_at_valence_band_top_eV": {"+2": 3.0, "+1": 2.74, "0": 2.38, "-1": 4.33, "-2": 5.94}, "formation_energy_with_fermi_level_in_mid_gap_eV": 2.38, "growth_for_these_energies": {"favours_the_defect": "most", "chemical_potentials_from_elements_at_0_K_eV": {"Se": -0.59}, "in_equilibrium_with": ["the phases into which the crystal would decompose, in its place", "elemental Te", "solid ZnSe from the Materials Project", "solid ZnTe from the Materials Project"]}, "opposite_growth": {"chemical_potentials_from_elements_at_0_K_eV": {"Se": -1.66}, "in_equilibrium_with": ["the phases into which the crystal would decompose, in its place", "elemental Zn", "solid ZnSe from the Materials Project"], "adds_to_formation_energy_eV": 1.07}}, "structure": {"cell": {"a": 4.151, "c": 20.311}, "sites": [["Zn", "3a", 0, 0, 0], ["Zn", "3a", 0, 0, 0.4894], ["Te", "3a", 0, 0, 0.6189], ["Se", "3a", 0, 0, 0.1201]], "relaxed_in": "r²SCAN+rVV10", "starting_structure": "a calculated one from the Materials Project"}, "ground_state": {"method": "r²SCAN+rVV10", "program": "our DFT code", "energy_above_hull_meV_per_atom": 31, "magnetic_order": "none"}, "notes_on_the_results": {"notes": ["Aligned by the mean electrostatic potential, HSE06's valence-band top lies 0.26 eV below r²SCAN+rVV10's, and its conduction-band bottom 0.26 eV above r²SCAN+rVV10's, whose gap is 1.02 eV with the supercell's settings. These values leave out spin–orbit coupling, which narrows the ground state's gap by 0.26 eV. Unless it is said below, a deep level stays put while those edges move, so its depth changes by that edge's shift.", "The defect is neutral at every Fermi level, with no level in the gap. No positive state was found to be stable in the gap (though the crossing (+1/0) lies only 0.37 eV inside the valence band). No negative state was found to be stable in the gap (though the crossing (0/−1) lies only 0.40 eV inside the conduction band).", "At a charge of 0, it has 1 Zn at 2.31 Å and 1 Se at 2.42 Å, and one Se atom has moved 1.0 Å away from it.", "At a charge of −2 it or the atoms near it can rearrange, but the best such structure that was found misses being stable by 0.47 eV where it comes nearest: it has 3 Zn at 2.37 to 2.49 Å, and one Se atom has moved 0.8 Å away from it.", "These energies put the crystal 31 meV per atom above its competing phases of other formulas, so it is taken as level with them, which narrows the chemical potentials' range or fixes them. From its element at 0 K, whatever else that would form, it costs 0.59 eV less.", "At a charge of +1, where it isn't stable, the last carriers may be the band's own, which only so small a cell holds near the defect. Only its likeliest places were calculated, so a lower one may have been missed. Only the nearest neighbours are listed, so longer bonds may be left out.", "The remaining notes are on the crystal's structure and ground state.", "Another structure of this formula, one from Alexandria in space group I-42d, lies 17 meV per atom below the crystal."]}, "run_times": {"this_property": ["Our DFT code, r²SCAN single point, 2 runs (4 atoms): 4 s (108 k-points) and 7 s (392 k-points) on 4 vCPUs.", "Our DFT code, r²SCAN single point with band energies, 3 runs (4 atoms): from 5 s (108 k-points, bands at 68 k-points) to 9 s (108 k-points, bands at 3 k-points) on 4 vCPUs, summing to 19 s.", "Our DFT code, HSE06 single point (4 atoms, 196 k-points): 26 s on 16 vCPUs (Intel Xeon).", "Our DFT code, r²SCAN DFPT Γ-point phonons, permittivity and Born charges with their ground state (4 atoms, 256 k-points, 864-point k-mesh for the density and further k-points of its own for the field's response): 2.5 min on 4 vCPUs (Intel Xeon Platinum 8488C).", "pydefect, finite-size charge corrections, 16 runs: 2 to 4 s each on 4 vCPUs (AMD EPYC), summing to 41 s.", "Its runs, timed or not, include those on the perfect crystal, and any on an element, but not those behind its hull of competing phases."]}}